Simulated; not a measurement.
{"formula": "BiGaO3", "space_group": "Pcca", "property": "a calculation that gave no result", "of": {"calculation": "a search for hops in a learned potential", "settings": {"ion": "Ga", "by": "vacancy"}}, "method": {"name": "a search for hops in a learned potential, for the crystal as relaxed in r²SCAN", "program": "UPET 0.3.1, and the DFT code"}, "notes": ["The remaining notes are on the crystal's structure and ground state.", "The measured crystal that matches it was made under high pressure, and may be only metastable at normal pressure.", "With spin–orbit coupling a gap in r²SCAN is usually too narrow, so it needn't be nearer the real one than the gap without."], "caution": "The crystal's structure or ground state is in some doubt; see the notes after the results.", "structure": {"cell": {"a": 5.433, "b": 5.14, "c": 9.969}, "sites": [["Bi", "4d", 0.25, 0, 0.1106], ["Ga", "4e", 0.25, 0.5, 0.3573], ["O", "4c", 0, 0.3624, 0.25], ["O", "8f", 0.0973, 0.2311, 0.9479]], "relaxed_in": "r²SCAN", "starting_structure": "a measured one from the Crystallography Open Database"}, "ground_state": {"method": "r²SCAN", "program": "dft", "energy_above_hull_meV_per_atom": 16, "magnetic_order": "none"}, "notes_on_the_results": {"notes": ["No barrier is given for Ga by vacancies, since the search in the learned potential failed to reach the saddle of a hop that may decide the barrier, and a second search, in PET-OMat, gave no sound path either. So DFT had no sound path to calculate. The search ran in the learned potential PET-MAD, in a supercell of 80 atoms that repeats every 10.9 Å, with the crystal's lattice held. The vacancy and its saddles were then relaxed again in a cell of 320 atoms (18.0 Å), whose energies are given. The potential has no notion of charge. The vacancy can rest in several forms. The lowest turned up only along one of the paths, and is on a single site. Another, which is 0.03 eV higher, is on a single site (1 atom of O has moved 1.0 Å). Another, which is as low, is split, with one Ga between two empty sites that lie 3.93 Å apart (that Ga has 4 O at 1.81 to 1.88 Å). Energies are counted from the vacancy's lowest form. The vacancy's lowest hops are one from the plain vacancy to the plain vacancy, of 3.46 Å in the ac plane, with its saddle at 2.21 eV; one from the split vacancy to the split vacancy, in which 3 atoms move, but not in step, by 3.46, 0.94 and 0.94 Å, at 2.35 eV in the smaller cell; another from the split vacancy to the split vacancy, in which 3 atoms move, but not in step, by 3.46, 0.94 and 0.94 Å, at 2.37 eV in the smaller cell; one from the split vacancy to the plain vacancy, in which 2 atoms move, but not in step, by 3.46 and 0.94 Å, at 2.40 eV; another from the split vacancy to the split vacancy, in which 3 atoms move, but not in step, by 3.46, 0.94 and 0.94 Å, at 2.40 eV. A saddle that is given only for the smaller cell couldn't be followed into the larger. Of 40 candidate hops, 13 were followed to a saddle, and 3 of those proved to be several hops in a row. As the potential relaxes them, without DFT, the hops that it followed to a saddle cross the crystal along a at 2.21 eV, which is at best an upper limit. That figure doesn't count as a value. Halfway along, and roughly relaxed by the potential in the smaller cell, 2 hops whose saddles weren't reached lie at 0.47 eV and 0.75 eV. The search broke down there, so that is no result. Their bands had their highest images at 9.60 eV and 36.80 eV when given up, which is no result either. The search was then repeated with PET-OMat as the potential. As the potential relaxes them, without DFT, the hops that it followed to a saddle cross the crystal along a at 1.40 eV, which is at best an upper limit. That figure doesn't count as a value. Halfway along, and roughly relaxed by the potential in the smaller cell, one hop whose saddle wasn't reached lies at 0.52 eV. The search broke down there, so that is no result. Its band had its highest image at 29.38 eV when given up, which is no result either. Every barrier, place, length and energy here, but the perfect crystal's, comes from structures that the learned potential relaxed and DFT didn't. Fixed settings of the search for hops, unless a run says otherwise: BFGS relaxes the defect's forms to 0.015 eV/Å or for 150 steps, whichever comes first. Each hop is first relaxed halfway along, in up to 5 of the roomiest ways past the atoms in between. Only hops that may bear on a barrier, and a few more, get a band, by one of those ways. Another way gets one only if its middle lies below that band's top, so a lower way can be missed. A band starts with 5 to 9 images between its ends, and has springs of 1 eV/Å² and the improved tangent. FIRE moves it to 0.3 eV/Å or for 25 steps, and then, with its top image climbing and looser limits for the others, to 0.04 eV/Å or for 80 steps. A band that passes a resting place is split there. A top image that hasn't settled is then moved on its own, by BFGS. A hop is given up if its ends relax to other places, if over 0.12 eV/Å is left on its top image, or if an atom jumps over 2.2 Å between images. In a larger cell BFGS relaxes each form and saddle to 0.01 eV/Å or for 110 steps, with a saddle kept from moving along its band. Any band still running 120 minutes into the search is stopped, and so is any relaxation at 180 minutes. Within one search, any second potential only recalculates the energies, with no atom moved, and its figures aren't given here.", "The remaining notes are on the crystal's structure and ground state.", "Only estimates put some other structures of this formula higher, so one may still be lower. They rest partly on a stored DFT result in the DFT code's r²SCAN+rVV10, shifted by a fit to the scale of the DFT code's r²SCAN, and partly on a structure that a learned potential relaxed, and DFT didn't.", "Without spin–orbit coupling, a wide gap in r²SCAN of an oxide of Bi is typically within about 10% of the measured edge of absorption."]}, "run_times": {"this_calculation": ["The learned potential PET-MAD, relaxations and nudged elastic bands for a vacancy's hops, then single points of the smaller cell in PET-OMat (79 atoms, at least 13 paths, minima and saddles relaxed again with 319 atoms): 92 min on 16 vCPUs (Intel Xeon).", "The learned potential PET-OMat, relaxations and nudged elastic bands for a vacancy's hops, then single points of the smaller cell in PET-MAD (79 atoms, at least 10 paths, minima and saddles relaxed again with 319 atoms): 70 min on 16 vCPUs (Intel Xeon).", "Together these used 43 vCPU-hours."]}}